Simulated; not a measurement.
{"formula": "Ag4CdGe2S7", "space_group": "Cc", "property": "orbital make-up of the electronic states", "method": {"name": "r²SCAN, with Löwdin's projections of the states", "program": "our DFT code", "known_error": "In our tests on 61 crystals, our DFT code and VASP agreed within 0.05 eV on a centre and 1 point on a share nine times in ten, but another choice of orbitals often changes a share by 10 to 60% of itself, and typically moves a centre by 0.1 eV, or by 0.3 for an early metal's d and 0.7 for a metal's p."}, "notes": ["Our DFT code projects the states on free atoms' orbitals, made orthogonal by Löwdin's method, and our own script averages over energy, so counts and shares are approximate.", "A shell's centre is the mean energy of the middle 80% of its filled states, over all its element's atoms, and its marks are the means around their 10% and 90% points. Its count includes its share of the bonds, so a formally empty shell has one too.", "In our tests against measurement (in arXiv:1505.05245 and arXiv:2007.11150), r²SCAN put the d states of Zn and Cd 1.6 to 3.2 eV too high.", "Energies are from the valence-band top, and states are counted down to −12 eV, or −17 for Cd 4d, Ge 4s, Ge 4p and S 3p. A shell may have gaps between its marks, so its centre is a mean and needn't be a level. Weight in a distant band can pull a mark far out, and the centre too.", "The shares of the highest filled and the lowest empty state are means over any states that are degenerate with them. Those within 0.3 eV can differ, since a flatter band nearby can outweigh that state.", "The remaining notes are on the crystal's structure and ground state.", "r²SCAN puts Cu's and Ag's filled d levels too high, so such a compound's gap is typically 0.6 to 1.1 eV too narrow, and can close."], "caution": "Some of these results are doubtful; see the notes after them.", "values": {"filled_shells": {"Ag 4d": {"electrons_per_atom": 9.8, "centre_eV": -2.95, "lower_mark_eV": -4.3, "upper_mark_eV": -1.2}, "Cd 4d": {"electrons_per_atom": 10.0, "centre_eV": -8.39, "lower_mark_eV": -8.7, "upper_mark_eV": -7.8}, "Ge 4s": {"electrons_per_atom": 1.2, "centre_eV": -10.49, "lower_mark_eV": -14.8, "upper_mark_eV": -6.4}, "Ge 4p": {"electrons_per_atom": 2.2, "centre_eV": null, "lower_mark_eV": null, "upper_mark_eV": -2.2}, "S 3p": {"electrons_per_atom": 4.8, "centre_eV": -3.08, "lower_mark_eV": -5.8, "upper_mark_eV": -0.6}}, "shares_within_0.3_eV_of_the_valence_band_top_percent": {"S 3p": 64, "Ag 4d": 31, "Ge 4p": 1, "the rest": 3}, "shares_within_0.3_eV_of_the_conduction_band_bottom_percent": {"S 3p": 22, "Ge 4s": 16, "Ag 4d": 2, "Ge 4p": 1, "the rest": 58}, "shares_of_the_highest_filled_state_percent": {"S 3p": 67, "Ag 4d": 30, "the rest": 3}, "shares_of_the_lowest_empty_state_percent": {"Ge 4s": 16, "S 3p": 14, "Ge 4p": 1, "Ag 4d": 1, "the rest": 67}}, "structure": {"cell": {"a": 17.572, "b": 6.835, "c": 10.584, "beta": 93.32}, "sites": [["Ag", "4a", 0, 0.118, 0], ["Ag", "4a", 0.0673, 0.2994, 0.3559], ["Ag", "4a", 0.2172, 0.3154, 0.075], ["Ag", "4a", 0.2752, 0.1696, 0.4548], ["Cd", "4a", 0.4269, 0.1694, 0.1663], ["Ge", "4a", 0.1375, 0.1798, 0.7113], ["Ge", "4a", 0.3484, 0.3284, 0.7854], ["S", "4a", 0.0455, 0.3249, 0.8144], ["S", "4a", 0.1092, 0.1254, 0.1665], ["S", "4a", 0.1634, 0.3412, 0.5412], ["S", "4a", 0.2438, 0.1728, 0.8575], ["S", "4a", 0.3178, 0.3588, 0.2559], ["S", "4a", 0.3892, 0.1855, 0.6134], ["S", "4a", 0.4391, 0.2927, 0.9386]], "relaxed_in": "r²SCAN", "starting_structure": "a calculated one from the Materials Project"}, "ground_state": {"method": "r²SCAN", "program": "our DFT code", "energy_above_hull_meV_per_atom": 2, "magnetic_order": "none"}, "notes_on_the_results": {"notes": ["Part of Ge 4p lies far down, among the s bands, which pull its lower mark down to −13.2 eV, and can pull its centre too, which comes out at −6.76 eV, so neither is given as a value.", "The rest of the states lies in shells that aren't named, such as most elements' outer s, or in no orbital, as between the atoms. At the conduction-band bottom it is so large that the named shells are a poor description. Most metals' empty p shells aren't projected on, so their neighbours' counts and shares take in part of that weight."]}, "run_times": {"this_property": ["Our DFT code, r²SCAN single point with density of states (28 atoms, 48 k-points, 486-point k-mesh for the density of states): 4.2 min on 16 vCPUs (AMD EPYC)."]}}